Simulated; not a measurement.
{"formula": "Yb4Mg3H14", "space_group": "P-62m", "property": "band gap under pressure", "method": {"name": "r²SCAN, from cells of slightly less and more volume with the shape and atoms relaxed, at 0 K", "program": "dft", "known_error": "In our tests of r²SCAN on nine mostly stiff crystals without moments, the gap's dE/d ln V was on average 1.0 eV from the measured one and its dE/dP 7 meV per GPa, though a soft crystal's error per GPa can be many times that."}, "notes": ["The slopes leave out spin–orbit coupling, which can change them.", "The remaining notes are on the crystal's structure and ground state.", "r²SCAN binds trivalent Yb too weakly, by about 0.6 eV for each Yb atom beyond its usual error, and divalent YbCl₂ by 0.4, in our tests against measurement.", "r²SCAN puts ytterbium's filled 4f states too high, so the real gap may be much wider than r²SCAN's.", "With spin–orbit coupling a gap in r²SCAN is usually too narrow, so it needn't be nearer the real one than the gap without."], "caution": "Some of these results are doubtful; see the notes after them.", "values": {"gap_slope_with_pressure_meV_per_GPa": -16.9, "gap_slope_with_log_volume_eV": 0.97, "least_direct_gap_slope_with_log_volume_eV": 0.95, "hydrostatic_bulk_modulus_GPa": 57.2}, "structure": {"cell": {"a": 6.115, "c": 6.712}, "sites": [["Yb", "2c", "1/3", "2/3", 0], ["Yb", "2e", 0, 0, 0.2339], ["Mg", "3g", 0.4383, 0, 0.5], ["H", "2d", "1/3", "2/3", 0.5], ["H", "3f", 0.7367, 0, 0], ["H", "3g", 0.7739, 0, 0.5], ["H", "6i", 0.382, 0, 0.2163]], "relaxed_in": "r²SCAN", "starting_structure": "a calculated one from the Materials Project"}, "ground_state": {"method": "r²SCAN", "program": "dft", "energy_above_hull_meV_per_atom": 14, "band_gap_eV": 0.74, "band_gap_with_spin_orbit_eV": 0.4, "magnetic_order": "none"}, "notes_on_the_results": {"notes": ["With 2% less and more volume (steps of 0.02 in ln V), and the shape and atoms relaxed, the pressure changes by +1.19 and −1.10 GPa, which is a bulk modulus of 57.2 GPa. Each 1% of volume changes a by 0.31% and c by 0.38%.", "The r²SCAN gap changes by −19 meV when squeezed and by +20 meV when stretched, so dE/d ln V is 0.97 eV and dE/dP is −16.9 meV per GPa.", "The least direct gap changes by −18 meV when squeezed and by +20 meV when stretched, so its dE/d ln V is 0.95 eV and its dE/dP is −16.6 meV per GPa.", "Its elastic constants didn't settle whether the structure is mechanically stable, and these results are for it with its symmetry kept.", "A slope of under 1 eV in the volume is within the method's error, so even its sign is unsure."]}, "run_times": {"this_property": ["r²SCAN relaxation in a fixed cell, 5 runs (21 atoms, 6×6×6 k-mesh): from 10 s (1 step) to 18 s (4 steps) on 16 vCPUs (AMD EPYC), summing to 69 s.", "r²SCAN single point with band energies, 3 runs (21 atoms, 5×5×5 k-mesh): from 9 s (bands at 40 k-points) to 14 s (bands at 41 k-points) on 16 vCPUs (AMD EPYC), summing to 32 s.", "Together these used 27 vCPU-minutes."]}}